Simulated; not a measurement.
{"material": "amorphous Zr₀.₆Zn₀.₄O₁.₆ on 4H-SiC", "family": "amorphous insulators on GaN and silicon carbide", "design": {"channel": "4H-SiC", "host": "Zr", "guest": "Zn", "share": 0.4, "nitrogen": 0}, "what": "one periodic stack of amorphous Zr₀.₆Zn₀.₄O₁.₆ and 4H-SiC(0001), with two interfaces", "formula": "Zn16Zr24C120H24O76Si120", "method": "Quenched from the melt with the learned potential PET-MAD, and partly relaxed in r²SCAN with the channel's inner planes held. The barriers use this stack's line-up, HSE06 edges for the channel, and dielectric-dependent PBE0 edges for the vibrating glass. The channel is two mirrored halves, whose backs are capped with hydrogen and face each other across a gap.", "check_against_measurements": {"summary": "Barriers for holes were compared with 18 photoemission values from three groups, mostly of simple oxides on GaN. A change of insulator within one group's values was 0.63 eV off, against 1.03 eV for predicting no change, but among the metal oxides alone it was hardly better than predicting no change. Barriers for electrons failed the same check (1.6 eV off, no better than no change), and oxynitrides, the interface's own dipole and the other properties are unchecked.", "properties": {"barrier for holes": {"bar": "missed, with an error in a change of 0.63 eV, where 0.5 was allowed and predicting no change gives 1.03", "least_change_taken_as_resolved": "0.65 eV"}}, "failed": {"barrier for electrons": "an error in a change of 1.63 eV, against a bar of 0.50 and 1.60 for predicting no change"}}, "known_limit": "Against 12 measured cases on GaN and SiC, ten of this method's conduction edges were within about 0.8 eV, as often high as low. MgO's was about 3 eV too low, and that of an oxide of Al and Ti 1.5 eV too high. So a change in the barrier for electrons between insulators was no better than predicting none.", "caveats": ["By our own rule, a cell is partly crystallised if its cations' strongest Bragg peak is over half a perfect crystal's. Glassy ones have 0.15 to 0.4 of it, and some lie between.", "The hybrid's gaps of these glasses can miss those of real films by about 2 eV either way. Silica's is 9.9 eV against a measured 8.9 (Afanas'ev and Stesmans, 2000), and MgO's barriers on GaN are 2.3 eV for holes and 0.1 for electrons, against a measured 1.2 and 2.8 (Supardan and colleagues, 2019)."], "quench_ps": 13.8, "partly_crystallised": false, "strongest_bragg_peak_of_the_cations": 0.28, "barriers_ev": {"electrons": 0.55, "holes": 1.598}, "r2scan_gap_at_one_k_point_ev": 2.608, "largest_force_left_ev_angstrom": 0.027, "structure_from_learned_potential": {"lattice_angstrom": [[9.228, 5.328, 0.0], [-9.228, 5.328, 0.0], [0.0, 0.0, 46.476]], "sites_fractional": [["Si", 0.9944, 0.5022, 0.59], ["Si", 0.1693, 0.8412, 0.5904], ["Si", 0.0021, 0.0045, 0.5899], ["Si", 0.1648, 0.3379, 0.5904], ["Si", 0.3327, 0.6672, 0.5902], ["Si", 0.3339, 0.1684, 0.5912], ["Si", 0.5006, 0.4995, 0.5902], ["Si", 0.6652, 0.8324, 0.5904], ["Si", 0.4997, 0.0007, 0.5897], ["Si", 0.6647, 0.3341, 0.5898], ["Si", 0.8354, 0.6735, 0.5882], ["Si", 0.8301, 0.1669, 0.5901], ["C", 0.165, 0.669, 0.5777], ["C", 0.3347, 0.003, 0.5764], ["C", 0.1676, 0.1715, 0.5771], ["C", 0.3326, 0.5011, 0.5767], ["C", 0.4993, 0.8329, 0.5767], ["C", 0.4988, 0.333, 0.5765], ["C", 0.666, 0.6685, 0.5761], ["C", 0.8324, 0.0005, 0.5769], ["C", 0.666, 0.1676, 0.5762], ["C", 0.8314, 0.5029, 0.5762], ["C", 0.0035, 0.8396, 0.5757], ["C", 0.9969, 0.3356, 0.5769], ["Si", 0.1663, 0.6671, 0.536], ["Si", 0.3335, 0.0007, 0.5358], ["Si", 0.1671, 0.1677, 0.536], ["Si", 0.3331, 0.5, 0.5358], ["Si", 0.4999, 0.8329, 0.5357], ["Si", 0.4995, 0.3329, 0.5358], ["Si", 0.6663, 0.6671, 0.5355], ["Si", 0.833, 0.9998, 0.5358], ["Si", 0.6664, 0.1667, 0.5356], ["Si", 0.833, 0.5003, 0.5354], ["Si", 0.001, 0.8349, 0.5353], ["Si", 0.9993, 0.3337, 0.5358], ["C", 0.1667, 0.5, 0.522], ["C", 0.3333, 0.8333, 0.522], ["C", 0.1667, 1.0, 0.522], ["C", 0.3333, 0.3333, 0.522], ["C", 0.5, 0.6667, 0.522], ["C", 0.5, 0.1667, 0.522], ["C", 0.6667, 0.5, 0.522], ["C", 0.8333, 0.8333, 0.522], ["C", 0.6667, 1.0, 0.522], ["C", 0.8333, 0.3333, 0.522], ["C", 0.0, 0.6667, 0.522], ["C", 0.0, 0.1667, 0.522], ["Si", 0.1667, 0.5, 0.4813], ["Si", 0.3333, 0.8333, 0.4813], ["Si", 0.1667, 1.0, 0.4813], ["Si", 0.3333, 0.3333, 0.4813], ["Si", 0.5, 0.6667, 0.4813], ["Si", 0.5, 0.1667, 0.4813], ["Si", 0.6667, 0.5, 0.4813], ["Si", 0.8333, 0.8333, 0.4813], ["Si", 0.6667, 1.0, 0.4813], ["Si", 0.8333, 0.3333, 0.4813], ["Si", 0.0, 0.6667, 0.4813], ["Si", 0.0, 0.1667, 0.4813], ["C", 0.1667, 0.6667, 0.4677], ["C", 0.3333, 0.0, 0.4677], ["C", 0.1667, 0.1667, 0.4677], ["C", 0.3333, 0.5, 0.4677], ["C", 0.5, 0.8333, 0.4677], ["C", 0.5, 0.3333, 0.4677], ["C", 0.6667, 0.6667, 0.4677], ["C", 0.8333, 0.0, 0.4677], ["C", 0.6667, 0.1667, 0.4677], ["C", 0.8333, 0.5, 0.4677], ["C", 0.0, 0.8333, 0.4677], ["C", 0.0, 0.3333, 0.4677], ["Si", 0.1667, 0.6667, 0.4271], ["Si", 0.3333, 0.0, 0.4271], ["Si", 0.1667, 0.1667, 0.4271], ["Si", 0.3333, 0.5, 0.4271], ["Si", 0.5, 0.8333, 0.4271], ["Si", 0.5, 0.3333, 0.4271], ["Si", 0.6667, 0.6667, 0.4271], ["Si", 0.8333, 0.0, 0.4271], ["Si", 0.6667, 0.1667, 0.4271], ["Si", 0.8333, 0.5, 0.4271], ["Si", 0.0, 0.8333, 0.4271], ["Si", 0.0, 0.3333, 0.4271], ["C", 1.0, 0.5, 0.4137], ["C", 0.1667, 0.8333, 0.4137], ["C", 0.0, 0.0, 0.4137], ["C", 0.1667, 0.3333, 0.4137], ["C", 0.3333, 0.6667, 0.4137], ["C", 0.3333, 0.1667, 0.4137], ["C", 0.5, 0.5, 0.4137], ["C", 0.6667, 0.8333, 0.4137], ["C", 0.5, 1.0, 0.4137], ["C", 0.6667, 0.3333, 0.4137], ["C", 0.8333, 0.6667, 0.4137], ["C", 0.8333, 0.1667, 0.4137], ["Si", 1.0, 0.5, 0.3729], ["Si", 0.1667, 0.8333, 0.3729], ["Si", 0.0, 0.0, 0.3729], ["Si", 0.1667, 0.3333, 0.3729], ["Si", 0.3333, 0.6667, 0.3729], ["Si", 0.3333, 0.1667, 0.3729], ["Si", 0.5, 0.5, 0.3729], ["Si", 0.6667, 0.8333, 0.3729], ["Si", 0.5, 1.0, 0.3729], ["Si", 0.6667, 0.3333, 0.3729], ["Si", 0.8333, 0.6667, 0.3729], ["Si", 0.8333, 0.1667, 0.3729], ["C", 0.1667, 0.6667, 0.3594], ["C", 0.3333, 0.0, 0.3594], ["C", 0.1667, 0.1667, 0.3594], ["C", 0.3333, 0.5, 0.3594], ["C", 0.5, 0.8333, 0.3594], ["C", 0.5, 0.3333, 0.3594], ["C", 0.6667, 0.6667, 0.3594], ["C", 0.8333, 0.0, 0.3594], ["C", 0.6667, 0.1667, 0.3594], ["C", 0.8333, 0.5, 0.3594], ["C", 0.0, 0.8333, 0.3594], ["C", 0.0, 0.3333, 0.3594], ["H", 0.1667, 0.6667, 0.3363], ["H", 0.3333, 0.0, 0.3363], ["H", 0.1667, 0.1667, 0.3363], ["H", 0.3333, 0.5, 0.3363], ["H", 0.5, 0.8333, 0.3363], ["H", 0.5, 0.3333, 0.3363], ["H", 0.6667, 0.6667, 0.3363], ["H", 0.8333, 0.0, 0.3363], ["H", 0.6667, 0.1667, 0.3363], ["H", 0.8333, 0.5, 0.3363], ["H", 0.0, 0.8333, 0.3363], ["H", 0.0, 0.3333, 0.3363], ["Si", 0.9996, 0.4985, 0.9994], ["Si", 0.1689, 0.8351, 0.9993], ["Si", 0.9995, 0.998, 0.0005], ["Si", 0.1684, 0.3331, 0.0001], ["Si", 0.332, 0.6654, 0.9992], ["Si", 0.3346, 0.1652, 0.0003], ["Si", 0.5006, 0.5001, 0.0007], ["Si", 0.6658, 0.8317, 0.9987], ["Si", 0.5018, 0.0004, 0.9988], ["Si", 0.667, 0.3349, 0.9987], ["Si", 0.8335, 0.6669, 0.0009], ["Si", 0.8323, 0.1643, 0.0003], ["C", 0.1662, 0.667, 0.0127], ["C", 0.3354, 0.9994, 0.0131], ["C", 0.1669, 0.1657, 0.0133], ["C", 0.3334, 0.4998, 0.0134], ["C", 0.5002, 0.8329, 0.0123], ["C", 0.5, 0.3331, 0.0134], ["C", 0.6663, 0.6672, 0.0135], ["C", 0.832, 0.9973, 0.0132], ["C", 0.6667, 0.1668, 0.0128], ["C", 0.8342, 0.5001, 0.0132], ["C", 0.002, 0.8333, 0.0134], ["C", 0.0006, 0.3318, 0.0132], ["Si", 0.1664, 0.6669, 0.0538], ["Si", 0.3339, 0.9998, 0.054], ["Si", 0.1667, 0.1667, 0.0541], ["Si", 0.3332, 0.5, 0.0541], ["Si", 0.5002, 0.8334, 0.0536], ["Si", 0.5002, 0.3333, 0.054], ["Si", 0.6664, 0.667, 0.0542], ["Si", 0.8327, 0.9992, 0.0541], ["Si", 0.6664, 0.1667, 0.0537], ["Si", 0.8335, 0.4998, 0.0539], ["Si", 0.0007, 0.8333, 0.0542], ["Si", 0.0001, 0.3331, 0.054], ["C", 0.1667, 0.5, 0.0676], ["C", 0.3333, 0.8333, 0.0676], ["C", 0.1667, 1.0, 0.0676], ["C", 0.3333, 0.3333, 0.0676], ["C", 0.5, 0.6667, 0.0676], ["C", 0.5, 0.1667, 0.0676], ["C", 0.6667, 0.5, 0.0676], ["C", 0.8333, 0.8333, 0.0676], ["C", 0.6667, 1.0, 0.0676], ["C", 0.8333, 0.3333, 0.0676], ["C", 0.0, 0.6667, 0.0676], ["C", 0.0, 0.1667, 0.0676], ["Si", 0.1667, 0.5, 0.1083], ["Si", 0.3333, 0.8333, 0.1083], ["Si", 0.1667, 1.0, 0.1083], ["Si", 0.3333, 0.3333, 0.1083], ["Si", 0.5, 0.6667, 0.1083], ["Si", 0.5, 0.1667, 0.1083], ["Si", 0.6667, 0.5, 0.1083], ["Si", 0.8333, 0.8333, 0.1083], ["Si", 0.6667, 1.0, 0.1083], ["Si", 0.8333, 0.3333, 0.1083], ["Si", 0.0, 0.6667, 0.1083], ["Si", 0.0, 0.1667, 0.1083], ["C", 0.1667, 0.6667, 0.1219], ["C", 0.3333, 0.0, 0.1219], ["C", 0.1667, 0.1667, 0.1219], ["C", 0.3333, 0.5, 0.1219], ["C", 0.5, 0.8333, 0.1219], ["C", 0.5, 0.3333, 0.1219], ["C", 0.6667, 0.6667, 0.1219], ["C", 0.8333, 0.0, 0.1219], ["C", 0.6667, 0.1667, 0.1219], ["C", 0.8333, 0.5, 0.1219], ["C", 0.0, 0.8333, 0.1219], ["C", 0.0, 0.3333, 0.1219], ["Si", 0.1667, 0.6667, 0.1625], ["Si", 0.3333, 0.0, 0.1625], ["Si", 0.1667, 0.1667, 0.1625], ["Si", 0.3333, 0.5, 0.1625], ["Si", 0.5, 0.8333, 0.1625], ["Si", 0.5, 0.3333, 0.1625], ["Si", 0.6667, 0.6667, 0.1625], ["Si", 0.8333, 0.0, 0.1625], ["Si", 0.6667, 0.1667, 0.1625], ["Si", 0.8333, 0.5, 0.1625], ["Si", 0.0, 0.8333, 0.1625], ["Si", 0.0, 0.3333, 0.1625], ["C", 1.0, 0.5, 0.176], ["C", 0.1667, 0.8333, 0.176], ["C", 0.0, 0.0, 0.176], ["C", 0.1667, 0.3333, 0.176], ["C", 0.3333, 0.6667, 0.176], ["C", 0.3333, 0.1667, 0.176], ["C", 0.5, 0.5, 0.176], ["C", 0.6667, 0.8333, 0.176], ["C", 0.5, 1.0, 0.176], ["C", 0.6667, 0.3333, 0.176], ["C", 0.8333, 0.6667, 0.176], ["C", 0.8333, 0.1667, 0.176], ["Si", 1.0, 0.5, 0.2167], ["Si", 0.1667, 0.8333, 0.2167], ["Si", 0.0, 0.0, 0.2167], ["Si", 0.1667, 0.3333, 0.2167], ["Si", 0.3333, 0.6667, 0.2167], ["Si", 0.3333, 0.1667, 0.2167], ["Si", 0.5, 0.5, 0.2167], ["Si", 0.6667, 0.8333, 0.2167], ["Si", 0.5, 1.0, 0.2167], ["Si", 0.6667, 0.3333, 0.2167], ["Si", 0.8333, 0.6667, 0.2167], ["Si", 0.8333, 0.1667, 0.2167], ["C", 0.1667, 0.6667, 0.2303], ["C", 0.3333, 0.0, 0.2303], ["C", 0.1667, 0.1667, 0.2303], ["C", 0.3333, 0.5, 0.2303], ["C", 0.5, 0.8333, 0.2303], ["C", 0.5, 0.3333, 0.2303], ["C", 0.6667, 0.6667, 0.2303], ["C", 0.8333, 0.0, 0.2303], ["C", 0.6667, 0.1667, 0.2303], ["C", 0.8333, 0.5, 0.2303], ["C", 0.0, 0.8333, 0.2303], ["C", 0.0, 0.3333, 0.2303], ["H", 0.1667, 0.6667, 0.2533], ["H", 0.3333, 0.0, 0.2533], ["H", 0.1667, 0.1667, 0.2533], ["H", 0.3333, 0.5, 0.2533], ["H", 0.5, 0.8333, 0.2533], ["H", 0.5, 0.3333, 0.2533], ["H", 0.6667, 0.6667, 0.2533], ["H", 0.8333, 0.0, 0.2533], ["H", 0.6667, 0.1667, 0.2533], ["H", 0.8333, 0.5, 0.2533], ["H", 0.0, 0.8333, 0.2533], ["H", 0.0, 0.3333, 0.2533], ["O", 0.8277, 0.16, 0.6259], ["O", 0.1603, 0.3085, 0.8077], ["O", 0.518, 0.2781, 0.7057], ["O", 0.9843, 0.5051, 0.6266], ["O", 0.5572, 0.4718, 0.9119], ["O", 0.5756, 0.4771, 0.8574], ["Zr", 0.2071, 0.0236, 0.6587], ["Zn", 0.8058, 0.3194, 0.9422], ["O", 0.9806, 0.3386, 0.6734], ["Zr", 0.8015, 0.7858, 0.6574], ["O", 0.3035, 0.976, 0.6898], ["O", 0.8312, 0.68, 0.9658], ["Zn", 0.0054, 0.8394, 0.9422], ["O", 0.2943, 0.6878, 0.7357], ["O", 0.3191, 0.6538, 0.9642], ["O", 0.6209, 0.684, 0.6828], ["O", 0.1084, 0.3496, 0.729], ["Zn", 0.8215, 0.3489, 0.8242], ["O", 0.681, 0.1788, 0.6754], ["Zr", 0.9743, 0.6472, 0.8896], ["Zr", 0.0015, 0.168, 0.6536], ["O", 0.4689, 0.9596, 0.8086], ["O", 0.5071, 0.4971, 0.6245], ["Zn", 0.5872, 0.6222, 0.7633], ["Zr", 0.851, 0.2231, 0.8814], ["Zr", 0.162, 0.0836, 0.8754], ["O", 0.5004, 0.9967, 0.963], ["Zr", 0.3022, 0.8312, 0.7765], ["O", 0.6649, 0.8307, 0.6267], ["O", 0.1283, 0.6381, 0.9101], ["Zn", 0.3611, 0.0378, 0.827], ["O", 0.5038, 0.5026, 0.9649], ["O", 0.0487, 0.6811, 0.8499], ["O", 0.5177, 0.8972, 0.69], ["O", 0.8576, 0.674, 0.8024], ["O", 0.8099, 0.4401, 0.8919], ["O", 0.115, 0.6524, 0.6781], ["O", 0.8224, 0.4347, 0.7043], ["O", 0.9907, 0.3271, 0.9187], ["Zr", 0.675, 0.6606, 0.9355], ["Zr", 0.6196, 0.9561, 0.9285], ["Zn", 0.016, 0.7051, 0.6489], ["O", 0.4083, 0.9848, 0.7464], ["O", 0.001, 0.4874, 0.9642], ["O", 0.5073, 0.9936, 0.6246], ["Zr", 0.9943, 0.1509, 0.9369], ["O", 0.1748, 0.1748, 0.9178], ["Zn", 0.1483, 0.5703, 0.8371], ["O", 0.9782, 0.3703, 0.847], ["O", 0.6617, 0.8262, 0.9625], ["O", 0.8292, 0.0299, 0.9122], ["O", 0.7343, 0.394, 0.7937], ["O", 0.6743, 0.3339, 0.6245], ["Zn", 0.3299, 0.4933, 0.8105], ["Zr", 0.6365, 0.4915, 0.7055], ["O", 0.0671, 0.2073, 0.8701], ["O", 0.007, 0.0158, 0.6257], ["Zr", 0.474, 0.7103, 0.7146], ["Zr", 0.463, 0.5689, 0.8802], ["O", 0.3364, 0.1625, 0.9649], ["Zn", 0.2635, 0.357, 0.7063], ["O", 0.4293, 0.1932, 0.9123], ["O", 0.5841, 0.7443, 0.9067], ["O", 0.4304, 0.9048, 0.9107], ["O", 0.8512, 0.6968, 0.6228], ["O", 0.7127, 0.161, 0.7344], ["O", 0.7593, 0.5566, 0.6679], ["Zn", 0.0229, 0.8175, 0.8227], ["O", 0.667, 0.229, 0.8535], ["Zr", 0.8936, 0.5919, 0.7666], ["O", 0.514, 0.5343, 0.7981], ["Zr", 0.9045, 0.3175, 0.7188], ["O", 0.7864, 0.0587, 0.8545], ["O", 0.1717, 0.856, 0.6258], ["O", 0.1465, 0.3436, 0.6261], ["Zr", 0.9944, 0.1695, 0.8281], ["O", 0.8577, 0.7268, 0.9115], ["O", 0.1685, 0.184, 0.6773], ["Zn", 0.1891, 0.7759, 0.7132], ["O", 0.2038, 0.903, 0.8024], ["O", 0.8254, 0.9927, 0.6709], ["O", 0.6683, 0.3415, 0.9641], ["O", 0.0023, 0.8582, 0.6723], ["O", 0.148, 0.9168, 0.9044], ["Zr", 0.64, 0.9955, 0.6548], ["O", 0.6004, 0.7867, 0.7462], ["Zr", 0.1717, 0.5196, 0.9352], ["Zr", 0.5101, 0.0862, 0.7111], ["O", 0.0911, 0.7437, 0.7522], ["O", 0.7375, 0.5875, 0.7426], ["O", 0.6849, 0.1642, 0.9121], ["O", 0.2312, 0.6161, 0.7951], ["O", 0.4548, 0.4972, 0.7233], ["Zr", 0.1656, 0.5293, 0.6551], ["O", 0.3584, 0.1567, 0.8567], ["O", 0.8311, 0.1558, 0.9648], ["O", 0.8225, 0.1665, 0.8026], ["O", 0.3183, 0.5367, 0.68], ["O", 0.3256, 0.1553, 0.6261], ["Zr", 0.5873, 0.3154, 0.8806], ["O", 0.3343, 0.5765, 0.8514], ["O", 0.9966, 0.9964, 0.9649], ["O", 0.1742, 0.8507, 0.9635], ["O", 0.1746, 0.3325, 0.964], ["O", 0.944, 0.4301, 0.7569], ["Zn", 0.6468, 0.0359, 0.8266], ["Zr", 0.3707, 0.3273, 0.9355], ["Zn", 0.7453, 0.2319, 0.7728], ["O", 0.0372, 0.9914, 0.8403], ["Zn", 0.4709, 0.6038, 0.6502], ["O", 0.3141, 0.4703, 0.9124], ["Zr", 0.7992, 0.3868, 0.6588], ["Zn", 0.6616, 0.5158, 0.8167], ["O", 0.3274, 0.6576, 0.6259], ["Zr", 0.3324, 0.9892, 0.9313], ["Zn", 0.1626, 0.5007, 0.7586]]}, "structure_after_r2scan": {"lattice_angstrom": [[9.228, 5.328, 0.0], [-9.228, 5.328, 0.0], [0.0, 0.0, 46.476]], "sites_fractional": [["Si", 0.9941, 0.5004, 0.5899], ["Si", 0.1683, 0.8388, 0.5903], ["Si", 0.0017, 0.0029, 0.5895], ["Si", 0.1644, 0.3362, 0.5903], ["Si", 0.3323, 0.6655, 0.5902], ["Si", 0.3333, 0.1667, 0.5911], ["Si", 0.5006, 0.498, 0.5899], ["Si", 0.665, 0.831, 0.59], ["Si", 0.4991, 0.9993, 0.5896], ["Si", 0.6643, 0.3326, 0.5896], ["Si", 0.8345, 0.6719, 0.588], ["Si", 0.8296, 0.1653, 0.59], ["C", 0.1647, 0.6674, 0.5777], ["C", 0.3341, 0.0013, 0.5764], ["C", 0.1674, 0.1703, 0.577], ["C", 0.3324, 0.4998, 0.5767], ["C", 0.4987, 0.8316, 0.5766], ["C", 0.4984, 0.3314, 0.5764], ["C", 0.6656, 0.6671, 0.5758], ["C", 0.8322, 0.9994, 0.5768], ["C", 0.6655, 0.1663, 0.5761], ["C", 0.8311, 0.5016, 0.5762], ["C", 0.0029, 0.8378, 0.5756], ["C", 0.9966, 0.3342, 0.5769], ["Si", 0.1662, 0.6668, 0.5361], ["Si", 0.3335, 0.0004, 0.5358], ["Si", 0.1672, 0.1676, 0.5359], ["Si", 0.3331, 0.4996, 0.5359], ["Si", 0.4997, 0.8326, 0.5358], ["Si", 0.4994, 0.3324, 0.5358], ["Si", 0.6662, 0.6668, 0.5354], ["Si", 0.8329, 0.9996, 0.5358], ["Si", 0.6663, 0.1664, 0.5356], ["Si", 0.8329, 0.5, 0.5355], ["Si", 0.001, 0.8347, 0.5353], ["Si", 0.9992, 0.3334, 0.5358], ["C", 0.1667, 0.5, 0.522], ["C", 0.3333, 0.8333, 0.522], ["C", 0.1667, 1.0, 0.522], ["C", 0.3333, 0.3333, 0.522], ["C", 0.5, 0.6667, 0.522], ["C", 0.5, 0.1667, 0.522], ["C", 0.6667, 0.5, 0.522], ["C", 0.8333, 0.8333, 0.522], ["C", 0.6667, 1.0, 0.522], ["C", 0.8333, 0.3333, 0.522], ["C", 0.0, 0.6667, 0.522], ["C", 0.0, 0.1667, 0.522], ["Si", 0.1667, 0.5, 0.4813], ["Si", 0.3333, 0.8333, 0.4813], ["Si", 0.1667, 1.0, 0.4813], ["Si", 0.3333, 0.3333, 0.4813], ["Si", 0.5, 0.6667, 0.4813], ["Si", 0.5, 0.1667, 0.4813], ["Si", 0.6667, 0.5, 0.4813], ["Si", 0.8333, 0.8333, 0.4813], ["Si", 0.6667, 1.0, 0.4813], ["Si", 0.8333, 0.3333, 0.4813], ["Si", 0.0, 0.6667, 0.4813], ["Si", 0.0, 0.1667, 0.4813], ["C", 0.1667, 0.6667, 0.4677], ["C", 0.3333, 0.0, 0.4677], ["C", 0.1667, 0.1667, 0.4677], ["C", 0.3333, 0.5, 0.4677], ["C", 0.5, 0.8333, 0.4677], ["C", 0.5, 0.3333, 0.4677], ["C", 0.6667, 0.6667, 0.4677], ["C", 0.8333, 0.0, 0.4677], ["C", 0.6667, 0.1667, 0.4677], ["C", 0.8333, 0.5, 0.4677], ["C", 0.0, 0.8333, 0.4677], ["C", 0.0, 0.3333, 0.4677], ["Si", 0.1667, 0.6667, 0.4271], ["Si", 0.3333, 0.0, 0.4271], ["Si", 0.1667, 0.1667, 0.4271], ["Si", 0.3333, 0.5, 0.4271], ["Si", 0.5, 0.8333, 0.4271], ["Si", 0.5, 0.3333, 0.4271], ["Si", 0.6667, 0.6667, 0.4271], ["Si", 0.8333, 0.0, 0.4271], ["Si", 0.6667, 0.1667, 0.4271], ["Si", 0.8333, 0.5, 0.4271], ["Si", 0.0, 0.8333, 0.4271], ["Si", 0.0, 0.3333, 0.4271], ["C", 1.0, 0.5, 0.4137], ["C", 0.1667, 0.8333, 0.4137], ["C", 0.0, 0.0, 0.4137], ["C", 0.1667, 0.3333, 0.4137], ["C", 0.3333, 0.6667, 0.4137], ["C", 0.3333, 0.1667, 0.4137], ["C", 0.5, 0.5, 0.4137], ["C", 0.6667, 0.8333, 0.4137], ["C", 0.5, 1.0, 0.4137], ["C", 0.6667, 0.3333, 0.4137], ["C", 0.8333, 0.6667, 0.4137], ["C", 0.8333, 0.1667, 0.4137], ["Si", 1.0, 0.5, 0.3729], ["Si", 0.1667, 0.8333, 0.3729], ["Si", 0.0, 0.0, 0.3729], ["Si", 0.1667, 0.3333, 0.3729], ["Si", 0.3333, 0.6667, 0.3729], ["Si", 0.3333, 0.1667, 0.3729], ["Si", 0.5, 0.5, 0.3729], ["Si", 0.6667, 0.8333, 0.3729], ["Si", 0.5, 1.0, 0.3729], ["Si", 0.6667, 0.3333, 0.3729], ["Si", 0.8333, 0.6667, 0.3729], ["Si", 0.8333, 0.1667, 0.3729], ["C", 0.1667, 0.6667, 0.3594], ["C", 0.3333, 0.0, 0.3594], ["C", 0.1667, 0.1667, 0.3594], ["C", 0.3333, 0.5, 0.3594], ["C", 0.5, 0.8333, 0.3594], ["C", 0.5, 0.3333, 0.3594], ["C", 0.6667, 0.6667, 0.3594], ["C", 0.8333, 0.0, 0.3594], ["C", 0.6667, 0.1667, 0.3594], ["C", 0.8333, 0.5, 0.3594], ["C", 0.0, 0.8333, 0.3594], ["C", 0.0, 0.3333, 0.3594], ["H", 0.1667, 0.6667, 0.3363], ["H", 0.3333, 0.0, 0.3363], ["H", 0.1667, 0.1667, 0.3363], ["H", 0.3333, 0.5, 0.3363], ["H", 0.5, 0.8333, 0.3363], ["H", 0.5, 0.3333, 0.3363], ["H", 0.6667, 0.6667, 0.3363], ["H", 0.8333, 0.0, 0.3363], ["H", 0.6667, 0.1667, 0.3363], ["H", 0.8333, 0.5, 0.3363], ["H", 0.0, 0.8333, 0.3363], ["H", 0.0, 0.3333, 0.3363], ["Si", 0.9998, 0.4981, 0.9994], ["Si", 0.1687, 0.8345, 0.9994], ["Si", 0.9995, 0.9974, 0.0006], ["Si", 0.1686, 0.3326, 0.0001], ["Si", 0.332, 0.6649, 0.9993], ["Si", 0.3348, 0.1649, 0.0004], ["Si", 0.5005, 0.4993, 0.0007], ["Si", 0.6659, 0.8312, 0.9989], ["Si", 0.5017, 1.0, 0.999], ["Si", 0.6674, 0.3345, 0.9986], ["Si", 0.8337, 0.6662, 0.0009], ["Si", 0.8321, 0.1636, 0.0002], ["C", 0.1663, 0.6665, 0.0127], ["C", 0.3353, 0.999, 0.0132], ["C", 0.1671, 0.1653, 0.0132], ["C", 0.3336, 0.4995, 0.0134], ["C", 0.5001, 0.8323, 0.0124], ["C", 0.5004, 0.3327, 0.0134], ["C", 0.6664, 0.6664, 0.0135], ["C", 0.8322, 0.9971, 0.0132], ["C", 0.6669, 0.1665, 0.0128], ["C", 0.8345, 0.4996, 0.0132], ["C", 0.0018, 0.8329, 0.0135], ["C", 0.0005, 0.3313, 0.0131], ["Si", 0.1663, 0.6667, 0.0537], ["Si", 0.3339, 0.9997, 0.054], ["Si", 0.1667, 0.1666, 0.0541], ["Si", 0.3332, 0.4998, 0.0541], ["Si", 0.5001, 0.8332, 0.0536], ["Si", 0.5003, 0.3331, 0.054], ["Si", 0.6663, 0.6668, 0.0542], ["Si", 0.8327, 0.9991, 0.054], ["Si", 0.6665, 0.1666, 0.0537], ["Si", 0.8336, 0.4997, 0.0539], ["Si", 0.0006, 0.8331, 0.0542], ["Si", 0.0, 0.3329, 0.0539], ["C", 0.1667, 0.5, 0.0676], ["C", 0.3333, 0.8333, 0.0676], ["C", 0.1667, 1.0, 0.0676], ["C", 0.3333, 0.3333, 0.0676], ["C", 0.5, 0.6667, 0.0676], ["C", 0.5, 0.1667, 0.0676], ["C", 0.6667, 0.5, 0.0676], ["C", 0.8333, 0.8333, 0.0676], ["C", 0.6667, 1.0, 0.0676], ["C", 0.8333, 0.3333, 0.0676], ["C", 0.0, 0.6667, 0.0676], ["C", 0.0, 0.1667, 0.0676], ["Si", 0.1667, 0.5, 0.1083], ["Si", 0.3333, 0.8333, 0.1083], ["Si", 0.1667, 1.0, 0.1083], ["Si", 0.3333, 0.3333, 0.1083], ["Si", 0.5, 0.6667, 0.1083], ["Si", 0.5, 0.1667, 0.1083], ["Si", 0.6667, 0.5, 0.1083], ["Si", 0.8333, 0.8333, 0.1083], ["Si", 0.6667, 1.0, 0.1083], ["Si", 0.8333, 0.3333, 0.1083], ["Si", 0.0, 0.6667, 0.1083], ["Si", 0.0, 0.1667, 0.1083], ["C", 0.1667, 0.6667, 0.1219], ["C", 0.3333, 0.0, 0.1219], ["C", 0.1667, 0.1667, 0.1219], ["C", 0.3333, 0.5, 0.1219], ["C", 0.5, 0.8333, 0.1219], ["C", 0.5, 0.3333, 0.1219], ["C", 0.6667, 0.6667, 0.1219], ["C", 0.8333, 0.0, 0.1219], ["C", 0.6667, 0.1667, 0.1219], ["C", 0.8333, 0.5, 0.1219], ["C", 0.0, 0.8333, 0.1219], ["C", 0.0, 0.3333, 0.1219], ["Si", 0.1667, 0.6667, 0.1625], ["Si", 0.3333, 0.0, 0.1625], ["Si", 0.1667, 0.1667, 0.1625], ["Si", 0.3333, 0.5, 0.1625], ["Si", 0.5, 0.8333, 0.1625], ["Si", 0.5, 0.3333, 0.1625], ["Si", 0.6667, 0.6667, 0.1625], ["Si", 0.8333, 0.0, 0.1625], ["Si", 0.6667, 0.1667, 0.1625], ["Si", 0.8333, 0.5, 0.1625], ["Si", 0.0, 0.8333, 0.1625], ["Si", 0.0, 0.3333, 0.1625], ["C", 1.0, 0.5, 0.176], ["C", 0.1667, 0.8333, 0.176], ["C", 0.0, 0.0, 0.176], ["C", 0.1667, 0.3333, 0.176], ["C", 0.3333, 0.6667, 0.176], ["C", 0.3333, 0.1667, 0.176], ["C", 0.5, 0.5, 0.176], ["C", 0.6667, 0.8333, 0.176], ["C", 0.5, 1.0, 0.176], ["C", 0.6667, 0.3333, 0.176], ["C", 0.8333, 0.6667, 0.176], ["C", 0.8333, 0.1667, 0.176], ["Si", 1.0, 0.5, 0.2167], ["Si", 0.1667, 0.8333, 0.2167], ["Si", 0.0, 0.0, 0.2167], ["Si", 0.1667, 0.3333, 0.2167], ["Si", 0.3333, 0.6667, 0.2167], ["Si", 0.3333, 0.1667, 0.2167], ["Si", 0.5, 0.5, 0.2167], ["Si", 0.6667, 0.8333, 0.2167], ["Si", 0.5, 1.0, 0.2167], ["Si", 0.6667, 0.3333, 0.2167], ["Si", 0.8333, 0.6667, 0.2167], ["Si", 0.8333, 0.1667, 0.2167], ["C", 0.1667, 0.6667, 0.2303], ["C", 0.3333, 0.0, 0.2303], ["C", 0.1667, 0.1667, 0.2303], ["C", 0.3333, 0.5, 0.2303], ["C", 0.5, 0.8333, 0.2303], ["C", 0.5, 0.3333, 0.2303], ["C", 0.6667, 0.6667, 0.2303], ["C", 0.8333, 0.0, 0.2303], ["C", 0.6667, 0.1667, 0.2303], ["C", 0.8333, 0.5, 0.2303], ["C", 0.0, 0.8333, 0.2303], ["C", 0.0, 0.3333, 0.2303], ["H", 0.1667, 0.6667, 0.2533], ["H", 0.3333, 0.0, 0.2533], ["H", 0.1667, 0.1667, 0.2533], ["H", 0.3333, 0.5, 0.2533], ["H", 0.5, 0.8333, 0.2533], ["H", 0.5, 0.3333, 0.2533], ["H", 0.6667, 0.6667, 0.2533], ["H", 0.8333, 0.0, 0.2533], ["H", 0.6667, 0.1667, 0.2533], ["H", 0.8333, 0.5, 0.2533], ["H", 0.0, 0.8333, 0.2533], ["H", 0.0, 0.3333, 0.2533], ["O", 0.8266, 0.1576, 0.6258], ["O", 0.1608, 0.3054, 0.8081], ["O", 0.5195, 0.2722, 0.7047], ["O", 0.9833, 0.5016, 0.6266], ["O", 0.5586, 0.4718, 0.912], ["O", 0.5761, 0.4734, 0.8576], ["Zr", 0.2079, 0.019, 0.6583], ["Zn", 0.8087, 0.3227, 0.942], ["O", 0.9801, 0.334, 0.6732], ["Zr", 0.8, 0.7818, 0.6569], ["O", 0.3032, 0.9704, 0.6897], ["O", 0.8325, 0.6787, 0.9658], ["Zn", 0.0059, 0.8379, 0.9424], ["O", 0.2933, 0.681, 0.7356], ["O", 0.3198, 0.6537, 0.9643], ["O", 0.6186, 0.677, 0.6823], ["O", 0.1068, 0.3448, 0.729], ["Zn", 0.8237, 0.3465, 0.8246], ["O", 0.6808, 0.1718, 0.6752], ["Zr", 0.978, 0.6476, 0.8898], ["Zr", 0.0015, 0.1636, 0.6533], ["O", 0.4708, 0.9548, 0.8088], ["O", 0.5089, 0.4938, 0.6242], ["Zn", 0.5773, 0.6034, 0.7618], ["Zr", 0.854, 0.2224, 0.8817], ["Zr", 0.1638, 0.0797, 0.8757], ["O", 0.4999, 0.9964, 0.9632], ["Zr", 0.3034, 0.8261, 0.7767], ["O", 0.6653, 0.829, 0.6263], ["O", 0.1319, 0.6372, 0.91], ["Zn", 0.3636, 0.0348, 0.827], ["O", 0.5035, 0.5011, 0.9649], ["O", 0.0521, 0.6788, 0.8502], ["O", 0.5181, 0.8922, 0.6899], ["O", 0.8585, 0.6699, 0.8028], ["O", 0.8133, 0.4397, 0.8927], ["O", 0.1144, 0.6488, 0.678], ["O", 0.8209, 0.4275, 0.704], ["O", 0.9934, 0.3264, 0.9186], ["Zr", 0.6758, 0.659, 0.9361], ["Zr", 0.6225, 0.957, 0.9291], ["Zn", 0.0118, 0.6989, 0.6489], ["O", 0.4079, 0.9757, 0.746], ["O", 0.0018, 0.4872, 0.9641], ["O", 0.5067, 0.9921, 0.6246], ["Zr", 0.9957, 0.1502, 0.9372], ["O", 0.1756, 0.1731, 0.9179], ["Zn", 0.1519, 0.5676, 0.8377], ["O", 0.9806, 0.3686, 0.8475], ["O", 0.6622, 0.8255, 0.9627], ["O", 0.8311, 0.0302, 0.9122], ["O", 0.7363, 0.3914, 0.7942], ["O", 0.6727, 0.3303, 0.6245], ["Zn", 0.331, 0.4893, 0.8109], ["Zr", 0.639, 0.4847, 0.7051], ["O", 0.0691, 0.2038, 0.87], ["O", 0.0074, 0.014, 0.6254], ["Zr", 0.4727, 0.7049, 0.7142], ["Zr", 0.4666, 0.5696, 0.8804], ["O", 0.337, 0.1623, 0.9649], ["Zn", 0.262, 0.3486, 0.7068], ["O", 0.4299, 0.1922, 0.9124], ["O", 0.5864, 0.7437, 0.907], ["O", 0.4344, 0.9071, 0.9111], ["O", 0.8499, 0.6954, 0.6227], ["O", 0.7113, 0.157, 0.7347], ["O", 0.763, 0.5522, 0.6676], ["Zn", 0.0253, 0.8145, 0.8227], ["O", 0.6697, 0.2287, 0.8539], ["Zr", 0.8944, 0.5889, 0.7669], ["O", 0.513, 0.5282, 0.7978], ["Zr", 0.9032, 0.3107, 0.7184], ["O", 0.7888, 0.0569, 0.8548], ["O", 0.1691, 0.8513, 0.6258], ["O", 0.146, 0.3407, 0.6261], ["Zr", 0.9953, 0.165, 0.8283], ["O", 0.8586, 0.7244, 0.9117], ["O", 0.1672, 0.1784, 0.6772], ["Zn", 0.188, 0.7706, 0.7133], ["O", 0.2062, 0.9008, 0.8023], ["O", 0.8247, 0.9884, 0.6704], ["O", 0.669, 0.3411, 0.964], ["O", 0.0007, 0.855, 0.6718], ["O", 0.1487, 0.9147, 0.9049], ["Zr", 0.6385, 0.9886, 0.654], ["O", 0.5983, 0.7754, 0.7458], ["Zr", 0.1736, 0.5189, 0.9356], ["Zr", 0.5096, 0.0788, 0.7107], ["O", 0.0921, 0.74, 0.7526], ["O", 0.7373, 0.5799, 0.7425], ["O", 0.6869, 0.1651, 0.9121], ["O", 0.23, 0.6115, 0.7951], ["O", 0.4554, 0.4892, 0.7232], ["Zr", 0.1659, 0.5266, 0.6549], ["O", 0.3595, 0.1512, 0.857], ["O", 0.8305, 0.1539, 0.9646], ["O", 0.8244, 0.1643, 0.803], ["O", 0.3157, 0.5296, 0.6803], ["O", 0.3251, 0.1529, 0.6261], ["Zr", 0.59, 0.3139, 0.8813], ["O", 0.3384, 0.5766, 0.8512], ["O", 0.9966, 0.9956, 0.9649], ["O", 0.1741, 0.8497, 0.9636], ["O", 0.1749, 0.3316, 0.9639], ["O", 0.9416, 0.4253, 0.7567], ["Zn", 0.6484, 0.0322, 0.8269], ["Zr", 0.3714, 0.3262, 0.9355], ["Zn", 0.7478, 0.2295, 0.7731], ["O", 0.0393, 0.9879, 0.8405], ["Zn", 0.466, 0.5889, 0.6509], ["O", 0.316, 0.4704, 0.9122], ["Zr", 0.7977, 0.3785, 0.6581], ["Zn", 0.6601, 0.5104, 0.8168], ["O", 0.3261, 0.6539, 0.6259], ["Zr", 0.3349, 0.9891, 0.9321], ["Zn", 0.1596, 0.4955, 0.7586]]}, "definitions": "The barrier for holes is the channel's valence edge less the insulator's, and that for electrons is the insulator's conduction edge less the channel's. By our own rule, the glass's valence edge passes over one filled level for every 20 anions, which in oxides usually puts it 0.2 to 0.7 eV under the highest, and with nitrogen can put it further. Its conduction edge passes over up to as many empty levels that are spread over fewer than ten atoms.", "run_times": ["r²SCAN and HSE06 on the channel's crystal (8 atoms): 8 s on 16 vCPUs (Intel Xeon).", "melt, quench and vibrations of the glass with PET-MAD, 6 runs (109 atoms): 2,096 to 2,521 s each on 4 vCPUs (AMD EPYC).", "r²SCAN relaxation of the glass in the DFT code, 6 runs (109 atoms): 171 to 1,187 s each on 16 vCPUs (AMD EPYC, Intel Xeon).", "levels of the glass in the DFT code, once with HSE06 and twice with dielectric-dependent PBE0, 6 runs (109 atoms): 314 to 492 s each on 16 vCPUs (AMD EPYC, Intel Xeon).", "melt and quench of the insulator on the channel with PET-MAD, 10 runs (284 atoms): 962 to 2,469 s each on 16 vCPUs (AMD EPYC).", "r²SCAN relaxation of the stack in the DFT code, 10 runs (380 atoms): 223 to 596 s each on 16 vCPUs (Intel Xeon)."]}